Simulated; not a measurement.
{"formula": "Ag2SbPS4", "space_group": "Cm", "property": "spin–orbit splittings at the band edges", "method": {"name": "r²SCAN with spin–orbit coupling", "program": "dft", "known_error": "In our tests on 11 semiconductors with no atom heavier than tellurium, r²SCAN's split-off energies were typically 5% under the measured ones (in Carrier and Wei, arXiv:cond-mat/0403409), while its gaps are usually too narrow, and its spin splittings have had only one test against measurement (Sakano et al., arXiv:1205.3005)."}, "notes": ["The bands, and so the gap, were made self-consistent with spin–orbit coupling, with no atom moved.", "Coordinates of k are in the reciprocal axes of the conventional cell.", "The remaining notes are on the crystal's structure and ground state.", "r²SCAN puts Cu's and Ag's filled d levels too high, so such a compound's gap is typically 0.6 to 1.1 eV too narrow, and can close."], "caution": "The crystal's structure or ground state is in some doubt; see the notes after the results.", "values": {"r²SCAN_gap_without_the_coupling_eV": 1.4, "r²SCAN_gap_with_the_coupling_eV": 1.36, "valence_top_at": "near k = (1, 0.17, 0)", "conduction_bottom_at": "near k = (0.88, 0, −0.63)", "valence_spin_splitting_meV": 12, "conduction_spin_splitting_meV": 8}, "structure": {"cell": {"a": 11.974, "b": 7.277, "c": 9.478, "beta": 115.66}, "sites": [["Ag", "2a", 0, 0, 0], ["Ag", "2a", 0.5009, 0, 0.2618], ["Ag", "4b", 0.2141, 0.2974, 0.0863], ["Sb", "4b", 0.342, 0.2543, 0.6052], ["P", "2a", 0.0246, 0, 0.4116], ["P", "2a", 0.4226, 0, 0.9829], ["S", "2a", 0.1238, 0, 0.2771], ["S", "2a", 0.5519, 0, 0.8869], ["S", "2a", 0.6827, 0, 0.5262], ["S", "2a", 0.9996, 0, 0.7329], ["S", "4b", 0.3139, 0.2325, 0.8827], ["S", "4b", 0.3964, 0.2749, 0.3448]], "relaxed_in": "r²SCAN", "starting_structure": "a calculated one from the Alexandria database"}, "ground_state": {"method": "r²SCAN", "program": "dft", "energy_above_hull_meV_per_atom": 71, "magnetic_order": "none"}, "notes_on_the_results": {"notes": ["Without the coupling, neither edge is a threefold level that lies clear of the other bands, so no split-off energy is given.", "Spins at the valence edge: the band's two branches lie 12 meV apart. The edge lies 0.144 Å⁻¹ from the zone-boundary point k = (1, 0, 0), where time reversal makes them meet, and 23 meV higher than the band there. That is more than the splitting, so the edge has been moved by something else, and no linear coefficient describes it. Close to that point the band's branches part by 2αk, with α of 0.06 eV Å roughly across [1 0 1] and next to nothing along it, which doesn't count as the edge's.", "Spins at the conduction edge: the band's two branches lie 7.9 meV apart. The edge lies 0.141 Å⁻¹ from the zone-boundary point k = (1, 0, −0.5), where time reversal makes them meet, and 13 meV lower than the band there. That is more than the splitting, so the edge has been moved by something else, and no linear coefficient describes it. Close to that point the band's branches part by 2αk, with α of 0.07 eV Å roughly along [0 0 1] and next to nothing across it, which doesn't count as the edge's.", "The remaining notes are on the crystal's structure and ground state.", "Started from a learned potential's guess instead, DFT relaxes the crystal into another form, with space group Cm and 23.04 Å³ per atom, which is 4 meV per atom lower."]}, "run_times": {"this_property": ["r²SCAN+SOC single point with band energies (16 atoms, 30 k-points, with a search for the band edges over many further k-points): 72 s on 16 vCPUs (AMD EPYC)."]}}